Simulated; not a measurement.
{"material": "amorphous SiO₂/largely crystalline HfO₂ with an oxide layer of 75% Gd and 25% Lu", "family": "dipole layers between amorphous silica and largely crystalline hafnia", "design": {"dopant": "Gd", "codopant": "Lu", "share": 25}, "added_cations_1e14_per_cm2": {"Gd": 5.44, "Lu": 1.81}, "method": "Learned potentials made this structure. NEP89 quenched the two films, and PET-MAD relaxed them, and then, with every mass set to 25 u, melted the middle of the stack at 5000 K, held it at 3200 K for 4.5 ps, cooled it to 1400 K in 9 ps and then to 100 K, and relaxed it. r²SCAN in VASP at 420 eV (PAW, Γ point, dipole correction) then relaxed it for up to 12 steps, towards 0.12 eV/Å. Atoms tagged 0 stayed where the potentials put them, and those tagged 2 moved as one body. A threshold shift is the vacuum step of a blank, which is the same stack with a layer of HfO₂, less this stack's. The learned potential is poor for open 4f shells, so it melted Y in place of Gd, and only the DFT relaxation tells the two apart. There Gd is trivalent, with its 4f electrons held in the core, so their levels are left out of the gap. Our DFT code has no PAW file of Eu, Gd or Yb with 4f in the core, so VASP calculated these cells. The undoped ones are our DFT code's.", "check_against_measurements": "This method missed its check: for six elements, differences between mean shifts were 0.32 V off, where 0.25 was allowed and predicting no change gives 0.44. That supports a large change's direction, and not its size. The other quantities are unchecked. Measured with Gd alone, in other stacks: about −0.35 V from a cap of unknown dose, though +0.11 V without the gate's silicon overlayer (Caraveo-Frescas et al., Applied Physics Letters, 2012). No measured shift was compared for Lu.", "limits": "There is no silicon channel, gate metal or fixed charge, and the layer was put at the interface by hand. The potentials have no explicit long-range electrostatics. PET-MAD's energies favour large dipoles more than r²SCAN's do, so it probably exaggerates differences between layers. The slab's free faces can set its gap. The melt's height is fixed by an assumed volume for each oxide, which the added thickness mostly repeats.", "note": "This is one small glass. Its step scatters from glass to glass by 0.6 to 1.2 V, depending on the layer, so only the mean of many is a prediction. A state's shares are of its weight inside VASP's PAW spheres, and another division would give other shares.", "zero_of_the_shifts": "The blank only adds HfO₂ to HfO₂, which should shift nothing, yet its vacuum step lies 0.26 ± 0.05 V from that of the stack with no layer, for an unknown cause. So the zero of these shifts is unsure by about that much, and those from the blank were mostly more negative than the measured ones.", "threshold_shift_of_all_cells_V": {"mean": -0.464, "standard_error": 0.085, "cells": 128, "mean_from_the_stack_with_no_layer": -0.2}, "r2SCAN": {"vacuum_step_hafnia_less_silica_eV": -0.161, "slab_gap_eV": 4.295, "highest_filled_state_shares": {"O": 0.9, "Si": 0.0, "Hf": 0.03, "Gd": 0.03, "Lu": 0.04}, "lowest_empty_state_shares": {"O": 0.52, "Si": 0.42, "Hf": 0.01, "Gd": 0.05, "Lu": 0.01}, "threshold_shift_V": -1.694, "largest_force_left_eV_per_angstrom": 0.324, "dopants": {"Gd": {"effective_coordination_number": 5.45, "oxygen_bond_angstrom": 2.305, "share_of_its_oxygens_on_Si": 0.44, "share_of_its_oxygens_on_Hf": 0.56}, "Lu": {"effective_coordination_number": 4.91, "oxygen_bond_angstrom": 2.14, "share_of_its_oxygens_on_Si": 0.67, "share_of_its_oxygens_on_Hf": 0.44}}, "Si_O_Si_bridges": 41, "oxygens_on_one_Si": 14, "O_O_bonds": 0}, "structure_from_the_learned_potentials": {"cell_angstrom": [10.5, 10.5, 29.0], "elements": "O O O O O O O O O O Si O O Si O Si O Si Si Si O O Si O Si Si O O O O O O O O O Si Si Si Si O O O O Si Si Si Si O O O O O O Si O Si Si Si O Si Si O O O Si O O O O O O O Hf O O Hf O O O Hf Hf O Hf O Hf Hf Hf Hf O Hf O O Hf O O O Hf Hf Hf O O O O O O O O O O O O Hf Hf O Hf Hf O O O Hf O O Hf O O O O O Hf O O O O O O Hf O O Hf O O O O Hf O Gd O O Gd Gd Lu O O Lu O O O O O O Gd Gd Gd O", "tags": "00000010100110011001011100111000000101111111001101010010101110101011111111121122221111221121212211222221111222121122121111112121212212212211222211111111111111111111", "positions_angstrom": [[5.554, 1.892, 6.088], [6.562, 4.452, 5.58], [10.26, 9.547, 7.525], [0.335, 1.472, 8.644], [4.855, 10.169, 7.452], [3.696, 0.195, 5.112], [8.921, 4.413, 11.82], [0.95, 10.071, 5.198], [0.616, 8.361, 12.109], [6.982, 8.707, 7.553], [5.445, 3.518, 6.382], [4.749, 10.408, 15.988], [5.321, 0.547, 11.801], [2.313, 3.588, 6.016], [0.058, 5.784, 7.791], [3.56, 6.788, 9.222], [3.353, 7.416, 13.436], [0.138, 5.9, 6.176], [1.889, 1.726, 8.248], [10.154, 6.794, 16.327], [4.656, 7.613, 8.357], [1.985, 7.085, 8.95], [4.403, 7.232, 12.298], [7.937, 3.67, 9.47], [2.177, 0.62, 5.572], [10.296, 10.442, 8.854], [6.454, 3.562, 11.743], [2.376, 10.41, 11.795], [8.192, 1.853, 11.507], [8.821, 9.131, 5.495], [3.919, 3.954, 5.924], [5.776, 3.847, 7.972], [0.394, 7.495, 5.826], [2.238, 0.575, 7.18], [6.264, 9.827, 5.312], [6.027, 9.711, 11.406], [7.304, 8.705, 5.94], [6.353, 0.234, 16.04], [0.752, 6.039, 9.254], [0.461, 5.94, 12.89], [8.859, 0.11, 9.588], [6.1, 5.428, 10.004], [3.808, 7.12, 10.783], [2.903, 3.999, 9.709], [7.601, 5.665, 6.022], [6.919, 4.729, 8.776], [8.736, 0.361, 11.197], [5.843, 9.379, 9.837], [7.612, 5.646, 7.644], [3.659, 5.176, 8.854], [9.173, 5.46, 5.575], [10.166, 0.234, 11.918], [2.057, 3.175, 7.563], [10.387, 9.056, 5.982], [0.822, 9.69, 9.835], [5.102, 0.3, 5.968], [5.4, 4.719, 11.319], [5.566, 8.991, 8.318], [1.413, 4.641, 9.895], [0.97, 9.806, 11.471], [7.994, 3.415, 11.076], [7.103, 7.134, 5.485], [1.052, 7.629, 16.175], [1.957, 2.213, 5.149], [10.198, 7.027, 11.961], [1.336, 4.87, 5.666], [5.602, 8.393, 12.332], [8.746, 7.161, 12.721], [3.937, 3.939, 11.038], [10.214, 6.627, 10.349], [2.774, 2.294, 9.586], [6.58, 2.124, 18.563], [6.557, 0.46, 19.74], [2.788, 9.624, 17.907], [6.39, 6.994, 18.045], [1.362, 7.247, 22.356], [10.352, 4.166, 18.664], [10.024, 6.76, 17.983], [8.361, 5.881, 23.832], [10.112, 4.582, 23.461], [4.864, 1.998, 22.359], [4.864, 5.878, 23.828], [1.322, 2.778, 18.378], [4.892, 2.393, 13.806], [1.405, 8.301, 18.337], [6.194, 5.384, 16.348], [6.61, 9.83, 23.458], [6.614, 4.585, 23.459], [9.952, 1.698, 18.258], [6.665, 5.828, 19.705], [6.61, 8.358, 22.066], [1.38, 1.669, 20.114], [1.361, 1.996, 22.36], [3.148, 7.036, 18.113], [1.36, 8.687, 23.881], [8.36, 0.629, 23.835], [4.728, 3.066, 18.619], [9.954, 5.754, 19.798], [10.11, 9.832, 23.459], [3.113, 3.107, 22.075], [10.112, 3.108, 22.073], [8.359, 8.687, 23.878], [4.865, 3.438, 23.885], [10.393, 5.412, 15.541], [5.794, 7.2, 15.52], [6.812, 9.953, 17.429], [7.178, 10.203, 14.736], [4.858, 0.628, 23.831], [10.112, 8.358, 22.069], [3.112, 8.359, 22.069], [8.216, 9.809, 19.782], [8.361, 7.246, 22.354], [3.127, 0.26, 19.655], [8.382, 7.065, 20.107], [4.861, 7.246, 22.354], [3.113, 4.582, 23.461], [1.329, 6.774, 20.073], [1.362, 5.877, 23.829], [7.314, 4.642, 17.895], [8.448, 3.081, 18.754], [3.282, 1.712, 18.144], [5.054, 4.599, 19.796], [0.963, 3.028, 14.641], [2.311, 4.411, 14.443], [8.363, 3.439, 23.885], [1.531, 2.566, 16.44], [10.109, 5.829, 21.873], [4.755, 1.716, 20.279], [8.362, 1.995, 22.361], [8.319, 4.508, 20.183], [1.361, 3.436, 23.888], [3.104, 0.58, 21.874], [4.941, 9.785, 19.423], [3.112, 5.831, 21.875], [10.107, 0.58, 21.876], [3.314, 5.906, 19.734], [4.861, 8.686, 23.882], [6.609, 0.58, 21.875], [10.081, 0.244, 19.7], [4.938, 7.018, 20.294], [1.359, 0.627, 23.833], [6.613, 5.83, 21.871], [6.614, 3.109, 22.072], [3.11, 9.833, 23.459], [8.41, 1.762, 20.295], [3.826, 2.022, 15.595], [6.484, 1.838, 15.982], [2.712, 4.144, 18.962], [3.56, 1.663, 12.196], [7.278, 8.133, 14.159], [1.853, 6.388, 14.416], [9.498, 3.018, 14.194], [2.225, 1.694, 13.969], [9.048, 5.074, 13.82], [5.24, 5.817, 12.47], [1.392, 9.598, 20.002], [10.202, 9.411, 18.122], [7.148, 4.621, 14.796], [8.75, 7.494, 15.858], [4.756, 4.0, 16.771], [4.722, 8.578, 17.429], [8.254, 8.376, 18.098], [7.027, 2.412, 13.997], [7.637, 9.805, 11.768]]}, "structure_after_r2SCAN": {"cell_angstrom": [10.5, 10.5, 29.0], "elements": "O O O O O O O O O O Si O O Si O Si O Si Si Si O O Si O Si Si O O O O O O O O O Si Si Si Si O O O O Si Si Si Si O O O O O O Si O Si Si Si O Si Si O O O Si O O O O O O O Hf O O Hf O O O Hf Hf O Hf O Hf Hf Hf Hf O Hf O O Hf O O O Hf Hf Hf O O O O O O O O O O O O Hf Hf O Hf Hf O O O Hf O O Hf O O O O O Hf O O O O O O Hf O O Hf O O O O Hf O Gd O O Gd Gd Lu O O Lu O O O O O O Gd Gd Gd O", "tags": "00000010100110011001011100111000000101111111001101010010101110101011111111121122221111221121212211222221111222121122121111112121212212212211222211111111111111111111", "positions_angstrom": [[5.554, 1.892, 6.088], [6.562, 4.452, 5.58], [10.26, 9.547, 7.525], [0.335, 1.472, 8.644], [4.855, 10.169, 7.452], [3.696, 0.195, 5.112], [8.946, 4.322, 11.854], [0.95, 10.071, 5.198], [0.674, 8.347, 12.076], [6.982, 8.707, 7.553], [5.445, 3.518, 6.382], [4.906, 10.253, 15.91], [5.433, 0.533, 11.856], [2.313, 3.588, 6.016], [0.058, 5.784, 7.791], [3.575, 6.774, 9.216], [3.438, 7.407, 13.442], [0.138, 5.9, 6.176], [1.889, 1.726, 8.248], [10.352, 6.725, 16.309], [4.656, 7.613, 8.357], [2.006, 7.079, 8.928], [4.46, 7.209, 12.281], [7.947, 3.674, 9.466], [2.177, 0.62, 5.572], [10.296, 10.442, 8.854], [6.459, 3.527, 11.69], [2.426, 10.404, 11.778], [8.192, 1.805, 11.487], [8.821, 9.131, 5.495], [3.919, 3.954, 5.924], [5.776, 3.847, 7.972], [0.394, 7.495, 5.826], [2.238, 0.575, 7.18], [6.264, 9.827, 5.312], [6.079, 9.682, 11.402], [7.304, 8.705, 5.94], [6.491, 0.149, 15.986], [0.775, 6.036, 9.239], [0.565, 5.914, 12.835], [8.86, 0.094, 9.577], [6.112, 5.444, 9.995], [3.83, 7.078, 10.783], [2.924, 3.999, 9.694], [7.601, 5.665, 6.022], [6.919, 4.729, 8.776], [8.766, 0.323, 11.191], [5.843, 9.401, 9.829], [7.612, 5.646, 7.644], [3.676, 5.168, 8.822], [9.173, 5.46, 5.575], [10.204, 0.213, 11.895], [2.057, 3.175, 7.563], [10.387, 9.056, 5.982], [0.852, 9.702, 9.815], [5.102, 0.3, 5.968], [5.428, 4.712, 11.306], [5.566, 8.991, 8.318], [1.436, 4.64, 9.871], [1.024, 9.797, 11.451], [8.004, 3.372, 11.067], [7.103, 7.134, 5.485], [1.252, 7.551, 16.143], [1.957, 2.213, 5.149], [10.274, 7.004, 11.939], [1.336, 4.87, 5.666], [5.663, 8.35, 12.292], [8.833, 7.089, 12.701], [3.96, 3.96, 11.016], [10.239, 6.617, 10.33], [2.795, 2.297, 9.566], [6.808, 2.082, 18.54], [6.766, 0.417, 19.701], [2.986, 9.544, 17.9], [6.609, 6.879, 18.004], [1.582, 7.148, 22.3], [10.593, 4.089, 18.686], [10.235, 6.686, 17.96], [8.582, 5.783, 23.776], [10.332, 4.484, 23.404], [5.084, 1.899, 22.303], [5.084, 5.78, 23.772], [1.546, 2.714, 18.385], [4.999, 2.377, 13.793], [1.619, 8.218, 18.345], [6.387, 5.324, 16.346], [6.83, 9.732, 23.402], [6.835, 4.487, 23.403], [10.188, 1.634, 18.227], [6.882, 5.738, 19.672], [6.831, 8.26, 22.01], [1.6, 1.576, 20.088], [1.581, 1.898, 22.304], [3.318, 6.94, 18.095], [1.581, 8.588, 23.825], [8.58, 0.53, 23.779], [4.935, 2.987, 18.581], [10.162, 5.682, 19.766], [10.33, 9.734, 23.403], [3.333, 3.009, 22.018], [10.332, 3.01, 22.016], [8.579, 8.589, 23.822], [5.086, 3.34, 23.829], [10.583, 5.349, 15.494], [5.94, 7.137, 15.516], [6.996, 9.908, 17.369], [7.331, 10.192, 14.664], [5.079, 0.53, 23.775], [10.332, 8.259, 22.013], [3.332, 8.261, 22.013], [8.429, 9.775, 19.732], [8.582, 7.148, 22.297], [3.342, 0.178, 19.629], [8.59, 6.989, 20.067], [5.081, 7.148, 22.298], [3.333, 4.484, 23.405], [1.537, 6.694, 20.049], [1.583, 5.779, 23.773], [7.569, 4.563, 17.826], [8.676, 3.02, 18.721], [3.484, 1.629, 18.119], [5.281, 4.528, 19.727], [1.131, 3.003, 14.649], [2.44, 4.368, 14.226], [8.583, 3.341, 23.829], [1.777, 2.652, 16.442], [10.329, 5.731, 21.817], [4.972, 1.652, 20.231], [8.582, 1.897, 22.304], [8.528, 4.446, 20.134], [1.581, 3.337, 23.832], [3.324, 0.482, 21.818], [5.165, 9.74, 19.395], [3.332, 5.733, 21.818], [10.328, 0.481, 21.819], [3.528, 5.808, 19.705], [5.082, 8.588, 23.826], [6.829, 0.482, 21.818], [10.299, 0.18, 19.666], [5.151, 6.932, 20.238], [1.579, 0.529, 23.777], [6.834, 5.732, 21.815], [6.835, 3.01, 22.015], [3.33, 9.735, 23.403], [8.642, 1.7, 20.248], [3.97, 1.909, 15.62], [6.519, 1.761, 15.976], [2.943, 4.043, 18.977], [3.636, 1.675, 12.192], [7.394, 8.062, 14.14], [1.962, 6.329, 14.35], [9.68, 2.989, 14.199], [2.344, 1.626, 14.001], [9.199, 5.006, 13.813], [5.303, 5.801, 12.467], [1.613, 9.512, 19.985], [10.431, 9.348, 18.115], [7.316, 4.587, 14.764], [8.954, 7.42, 15.81], [4.962, 3.981, 16.776], [4.918, 8.468, 17.423], [8.448, 8.314, 18.066], [7.142, 2.362, 13.987], [7.699, 9.725, 11.739]]}, "run_times": ["melt and quench of 2 cells with the learned potential PET-MAD, 64 runs (164 atoms): 1,991 to 5,593 s each on 4 vCPUs (AMD EPYC, Intel Xeon).", "r²SCAN relaxation in VASP, 128 runs (164 atoms): 2,190 to 6,919 s each on 16 vCPUs (AMD EPYC, Intel Xeon).", "a step, with no result as it stopped with an error, 8 runs: 3,705 to 4,633 s each on 16 vCPUs (AMD EPYC, Intel Xeon)."]}